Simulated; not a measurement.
{"film": "amorphous In–Ga–Zn oxide (In:Ga:Zn = 1:2:1)", "defect": "an oxygen vacancy", "method": "Plane-wave PAW DFT in VASP 6.6.1, with the potentials In_d, Ga_d_GW, Zn, O and H, at 450 eV, in a periodic amorphous cell of about 72 metal atoms, made self-consistent at the one k-point (¼, ¼, ¼). Each run begins with a rough one in PBEsol, which in a charged cell gives a BRMIX warning, as it starts from neutral atoms. Every run is a single point at a structure that r²SCAN relaxed in our DFT code, in a cell that a learned potential had quenched. A defect's structure is a minimum from a search about one site. It needn't be the lowest there, nor its charge the stable one. The cell has one defect for about 100 O, and a uniform background cancels any charge. Its O are matched to the perfect film's by the least movement, which also names any vacant site, and a distance from the defect is from the nearest of that site and its H. r²SCAN and LAK are meta-GGAs, and HSE06 is a screened hybrid. A quadrupole coupling, as NMR sees it, is C_Q = eQV_zz/h, where V_zz is the largest principal value in size of the electric field gradient at the nucleus, with the atoms at rest and no spin. η is that tensor's asymmetry, from 0 to 1, and near 1 the sign of C_Q means little. Q is 2.85783 for ²H, −25.58 for ¹⁷O, 772 for ¹¹⁵In, 107 for ⁷¹Ga and 122 for ⁶⁷Zn, in mb (Pyykkö, Mol. Phys. 116, 1328, 2018), the last good to 8%. The cores are frozen, so their polarisation is left out. The atoms described are any H, any hydroxyl's O, the nearest metal to any H on metal and, where electrons are trapped, the nearby metal or pair of metals whose spheres gain most s electrons in r²SCAN. Beside an H, those must also match the metals that hold the electrons in our DFT code. If that leaves no O or no metal, the most changed one is added, which is that within 4 Å whose 1s level the defect moves most, up or down. In, Ga and Zn count as bonded to O within 2.65, 2.35 and 2.5 Å, and to H within 2.45, 2.2 and 2.25, and H to O within 1.3.", "film's_making": "The film is modelled by 8 cubic, periodic and stoichiometric cells of 171 atoms, with no surface and no hydrogen of their own. A learned potential cooled each from a melt, at 10 K/ps from 1,900 to 700 K, at no pressure. r²SCAN relaxed the cells to zero pressure, though a cube keeps a shear stress of about 1 GPa, and aged them: it put a vacancy (neutral, and +2) or a proton at each O, or a hydride beside each metal atom, relaxed, undid that and relaxed again, and kept any form that was over 0.04 eV lower with no O–O or metal–metal bond. A wider search can still find lower ones. A sputtered or ALD film isn't made so, and its structure may differ.", "known_errors": "Against PySCF's r²SCAN with all electrons in 11 small molecules, the gradients at In, Ga and Zn were on average 10 to 12% too small with the usual potentials, and 2 to 4% with semicore ones, which free the next s and p shells. With either they were about 4% too small at O, and 3% too large at H. In four cells of amorphous InGaZnO₄, semicore potentials raised In's by 10%, Ga's by 9% and Zn's by 4%. No value here is corrected for that. In five defects' cells with the usual potentials, a cutoff of 600 eV or four k-points moved an element's in r²SCAN by under 1% on average. No larger cell was tried, and no second code has repeated a film.", "lab_check": "Against seven measured couplings of Zn, Ga and O in crystalline oxides and hydroxides, r²SCAN's median miss was 20%, which misses our bar of 15%, LAK's 20% and HSE06's 18%. r²SCAN's were 20 to 26% too small at three Ga, 43% at the one Zn, and up to 17% too large at three O. With semicore potentials, which we tried afterwards, its median miss was 18%. We found none at In or H, or in a film.", "series": "Quadrupole couplings: oxygen vacancies in amorphous In–Ga–Zn oxide (In:Ga:Zn = 1:2:1)", "cell": {"name": "cell 5, site 161", "atoms_with_no_defect": "In18 Ga36 Zn18 O99", "side_Å": 13.03, "film's_density_g/cm³": 5.66}, "charge": "0", "metals_about_the_vacant_site_in_the_perfect_film": "InGaZn", "atoms_within_4_Å_of_the_defect_or_described_below,_by_their_numbers_in_this_cell,_xyz_in_Å": "the vacant site: 0.00 0.00 0.00; Ga 31: -1.33 1.05 0.04; In 16: 1.12 0.49 -1.30; Zn 65: 1.11 -0.47 1.49; O 88: -0.39 -0.84 2.54; O 153: -2.64 0.30 -1.00; O 149: -1.74 1.66 1.80; O 144: 2.80 0.39 1.22; O 77: -1.20 2.88 -0.43; O 112: 0.38 1.94 -2.54; O 110: 2.27 -2.06 1.88; O 109: 1.79 -0.57 -3.07; Ga 27: -1.81 -1.97 2.54; O 163: 3.18 1.16 -1.68; O 82: -1.48 -3.31 1.36; In 4: -1.25 0.63 3.73", "about_this_form": ["The perfect film here is a lower form of the cell, to which the search for this defect led."], "nuclei": [{"nucleus": "¹⁷O of atom 88", "is": "the most changed O within 4 Å", "neighbours_(and_how_many_O_each_metal_has)": "Ga at 1.81 Å (4 O), Zn at 1.87 Å (3 O), In at 2.08 Å (5 O)", "from_the_defect_Å": 2.71, "in_the_perfect_film": "Ga at 1.80 Å (4 O), Zn at 1.89 Å (4 O), In at 2.05 Å (5 O)", "moved_from_there_Å": 0.33, "in_the_perfect_film_in_r²SCAN": {"C_Q_MHz": 4.5, "η": 0.46}, "C_Q_MHz": {"r²SCAN": 5.26, "LAK": 4.9, "HSE06": 5.45}, "η": {"r²SCAN": 0.73, "LAK": 0.76, "HSE06": 0.71}}, {"nucleus": "¹¹⁵In of atom 16", "is": "a metal with a share of the trapped electrons", "neighbours": "O at 2.04, 2.17 and 2.20 Å; nearest metal Ga at 2.85 Å", "from_the_defect_Å": 1.79, "in_the_perfect_film": "O at 2.03, 2.05, 2.10, 2.16 and 2.51 Å; nearest metal Ga at 2.85 Å", "moved_from_there_Å": 0.35, "s_electrons_gained_in_r²SCAN": 0.13, "in_the_perfect_film_in_r²SCAN": {"C_Q_MHz": -313, "η": 0.77}, "C_Q_MHz": {"r²SCAN": -331, "LAK": -332, "HSE06": -357}, "η": {"r²SCAN": 0.93, "LAK": 0.9, "HSE06": 0.87}}, {"nucleus": "⁷¹Ga of atom 31", "is": "a metal with a share of the trapped electrons", "neighbours": "O at 1.84, 1.89 and 1.91 Å; nearest metal In at 2.85 Å", "from_the_defect_Å": 1.7, "in_the_perfect_film": "O at 1.83, 1.83, 1.88 and 1.90 Å; nearest metal Zn at 3.07 Å", "moved_from_there_Å": 0.19, "s_electrons_gained_in_r²SCAN": 0.05, "in_the_perfect_film_in_r²SCAN": {"C_Q_MHz": 16.9, "η": 0.24}, "C_Q_MHz": {"r²SCAN": -15.3, "LAK": -15.0, "HSE06": -16.2}, "η": {"r²SCAN": 0.29, "LAK": 0.24, "HSE06": 0.27}}], "other_atoms_within_4_Å": {"columns": "the atom (and its neighbours), its distance from the defect in Å, C_Q in MHz in the perfect film in r²SCAN, the same here in r²SCAN, LAK and HSE06, and η here in r²SCAN", "rows": ["Zn 65 (3 O, was 4 O) 1.91 38.5 -36.2 -36.6 -38.0 0.86", "O 153 (Ga2Zn) 2.84 -5.86 -6.26 -5.86 -6.55 0.68", "O 149 (In3Ga) 3.01 -2.28 -2.87 -2.76 -2.91 0.17", "O 144 (GaZn2, was InGaZn2) 3.08 4.06 4.99 4.61 5.19 0.29", "O 77 (InGa2) 3.14 5.05 4.83 4.44 5.09 0.22", "O 112 (InGaZn) 3.22 4.57 4.23 3.76 4.52 0.48", "O 110 (Ga2Zn) 3.59 4.97 4.96 4.58 5.13 0.89", "O 109 (InGaZn) 3.60 5.35 5.35 5.05 5.50 0.07", "Ga 27 (4 O) 3.69 13.1 15.3 15.3 15.9 0.60", "O 163 (InGa2Zn) 3.78 3.91 3.96 3.85 4.06 0.09", "O 82 (Ga3) 3.87 4.94 4.89 4.55 5.03 0.43", "In 4 (5 O) 3.99 -283 -243 -242 -256 0.80"]}, "run_times": ["r²SCAN ground state, with core levels and field gradients, in VASP, 2 runs (170 to 171 atoms): 841 to 909 s each on 16 vCPUs (AMD EPYC).", "LAK ground state, with core levels and field gradients, in VASP (170 atoms): 1,046 s on 16 vCPUs (Intel Xeon).", "HSE06 ground state, with core levels and field gradients, in VASP (170 atoms): 2,639 s on 16 vCPUs (AMD EPYC)."]}